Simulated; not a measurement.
{"property": "XPS core-level shifts at a defect", "host": "rutile GeO₂", "formula": "GeO2", "space_group": "P4_2/mnm", "defect": "Ga on a site of Ge", "symbol": "Ga_Ge(-1)", "charge": -1, "series": ["Core-level shifts of the host's atoms around a guest on a site of Ge in rutile GeO₂"], "method": "Every value is calculated by DFT, and not measured, in the plane-wave PAW program VASP 6.6.1. The cell has 144 sites, on a lattice from r²SCAN in our DFT code, with one mean-value k-point, a cutoff of 410 eV, a finer grid for the density than usual and the PAW files Ga_d_GW, Ge_d_GW and O. The start is the lowest state of this charge in an earlier search of many sites, shapes and spins, in r²SCAN and HSE06. Its relaxation is in the meta-GGA r²SCAN, as a closed shell. That state's bonds, charges and core levels are used to choose at most three atoms, within 5.5 Å of the defect. On that structure, r²SCAN, the screened hybrid HSE06 and the GGA PBEsol give each one's binding energy as the difference of two total energies (ΔSCF), without and with a whole core hole. Its electron leaves the cell, the valence electrons relax, and the atoms and the other core electrons are held. The hole has no spin, and there is no spin–orbit coupling. Such an energy holds a constant of the PAW file, so only its shift is given, from a reference in the same supercell. Our own code aligns each cell with the perfect one by its far atoms' core levels, and takes out the potential of a charged defect's images, as Kumagai and Oba's point charges (Phys. Rev. B 89, 195205) in the crystal's calculated static permittivity. Bader charges are from critic2, with the smooth valence density summed in the whole density's basins, so they can differ from all-electron ones. The warm-ups start from neutral atoms' density, which in a charged cell draws a harmless warning from VASP's mixer (BRMIX).", "definitions": "A positive shift is to a higher binding energy. It's that between two peaks of one sample, with one Fermi level, in the limit of few defects. A defect that moves the Fermi level also moves all the peaks together, which isn't counted. A charged defect's own potential is counted, with no screening by free carriers or by a nearby defect of the other sign. The initial-state part is from the Kohn–Sham core level in the ground state, and the screening part is the rest, which is negative where the electrons screen the hole better than at the reference. The final state is the one that an SCF with a closed shell reached, and there are no satellites, widths or intensities. Few atoms lie beside a dilute defect, so a shift doesn't show that its peak could be seen. A small v is a vacancy.", "lab_check": "This method missed its lab check, whose mark was a mean miss of 25%. On 36 shifts of a host's atom with one or two known bonds changed, r²SCAN's mean miss was 0.63 eV, or 56% of the measured shifts' mean size (59% in HSE06 and 52% in PBEsol). Of the 34 that were measured at 0.3 eV or more, it gave 33 the right sign and 1 almost no shift, but it gave the smaller shift of Si–H in silicon the wrong sign. All are lines of O, C, Si, Ge or As, so no metal's line was checked, and none was measured at a lone defect in a bulk crystal. They are of the same bond at a surface, at an interface or in a film, where its strain, screening and charge differ. Our shift was too large in 13 of the 14 where our defect was charged (mostly O–H), and too small in 15 of the 22 where it was neutral. On 6 shifts between two forms of a guest, mostly in heavily doped or implanted samples, r²SCAN's mean miss was 2.55 eV (89%), with every sign right. Most of that miss is from two shifts in SiO₂ between forms of opposite charge, which it made about 2.5 times too large.", "known_error": "In our tests in r²SCAN, a cell about twice as large moved 35 shifts at 16 charged defects by a mean 0.02 eV (1.5% of their mean size) and at most 0.08, and 12 shifts at 6 neutral ones by a mean 0.04 eV (6%) and at most 0.15, at a deep defect in silicon. A cutoff of 600 eV with harder PAW files for the light elements moved 20 shifts by a mean 0.01 eV (0.7%). Like atoms' core levels in the perfect cells differ by up to 0.04 eV, and mostly by under 0.01, so a shift of under 0.1 eV means little. Searching 61 defects again, with three times the random moves, found a lower state at 7 of their 183 stable charges (4%).", "notes": ["Ga's own line isn't given, as this defect is the reference for Ga's other forms in this crystal."], "lines": [{"line": "O 1s", "atom": "O2", "which": "the O whose bonds the defect changes most, or one of several such, which is on or near a site of its own, 1.9 Å from the nearest part of the defect", "neighbours_in_r²SCAN": "2 Ge at 1.85 Å and 1 Ga at 1.94 Å", "Bader_charge_in_r²SCAN_e": -1.3, "against": "the line of O in the perfect crystal", "shift_eV": {"r²SCAN": -0.76, "HSE06": -0.78, "PBEsol": -0.73}, "agreement_between_methods": "The three methods agree on the sign. They span 0.05 eV, or 7% of their mean size.", "parts_in_r²SCAN_eV": {"initial_state": -0.85, "screening": 0.09}, "alignment_and_images_included_in_r²SCAN_eV": -0.25, "reference_sites_in_r²SCAN": [{"neighbours": "3 Ge at 1.88 to 1.91 Å", "Bader_charge_e": -1.29}]}, {"line": "Ge 2p", "atom": "Ge8", "which": "of the Ge at and around the defect, the one with the largest initial-state shift, which is on or near a site of its own, 2.9 Å from the nearest part of the defect", "neighbours_in_r²SCAN": "6 O at 1.85 to 1.92 Å", "Bader_charge_in_r²SCAN_e": 2.59, "against": "the line of Ge in the perfect crystal", "shift_eV": {"r²SCAN": -0.46, "HSE06": -0.47, "PBEsol": -0.44}, "agreement_between_methods": "The three methods agree on the sign. They span 0.03 eV, or 7% of their mean size.", "parts_in_r²SCAN_eV": {"initial_state": -0.47, "screening": 0.01}, "alignment_and_images_included_in_r²SCAN_eV": -0.24, "reference_sites_in_r²SCAN": [{"neighbours": "6 O at 1.88 to 1.91 Å", "Bader_charge_e": 2.58}]}], "structure_in_r²SCAN": {"shape": "One Ga lies on a 6-fold site of Ge, with 6 O at 1.94 to 1.96 Å.", "largest_force_eV_per_Å": 0.02, "triplet_above_the_closed_shell_at_this_structure_and_k_point_eV": 3.3, "nearest_and_most_shifted_atoms": {"columns": "atom, x, y and z (Å from the defect's middle), Bader charge (e), and initial-state shift (eV; Ge 2p and O 1s) from its own site in the perfect crystal, or for one of the defect's own atoms from its reference", "rows": ["Ga1 0.000 0.000 0.000 +2.04 –", "O2 0.876 -0.876 1.489 -1.30 -0.85", "O3 0.876 -0.876 -1.489 -1.30 -0.85", "O4 -0.876 0.876 -1.489 -1.30 -0.85", "O5 -0.876 0.876 1.489 -1.30 -0.85", "O6 1.387 1.387 0.000 -1.29 -0.72", "O7 -1.387 -1.387 0.000 -1.29 -0.72", "Ge8 0.000 0.000 -2.857 +2.59 -0.47", "Ge9 0.000 0.000 2.857 +2.59 -0.47", "O10 3.062 -1.348 0.000 -1.29 -0.28", "O11 1.348 -3.062 0.000 -1.29 -0.28", "O12 -3.063 1.348 0.000 -1.29 -0.28", "O13 -1.348 3.063 0.000 -1.29 -0.28", "Ge14 2.187 -2.187 1.442 +2.58 -0.34", "Ge15 2.187 -2.187 -1.442 +2.58 -0.34", "Ge16 -2.187 2.187 -1.442 +2.58 -0.34"]}, "primitive_cell_Å": ["0.0000 0.0000 2.8701", "4.4116 0.0000 0.0000", "0.0000 4.4116 0.0000"], "supercell_matrix": [[3, 0, 2], [-3, 2, 0], [-3, 0, 2]], "nearest_image_Å": 12.3}, "run_times": ["r²SCAN relaxation in VASP, with core levels and a triplet's single point (144 atoms): 596 s on 16 vCPUs (AMD EPYC).", "r²SCAN relaxation of the perfect cell in VASP, with core levels (144 atoms): 446 s on 16 vCPUs (AMD EPYC).", "r²SCAN single point in VASP, and its Bader charges in critic2, 2 runs (144 atoms): 471 to 477 s each on 16 vCPUs (AMD EPYC).", "r²SCAN single points without a core hole and with each, in VASP, from a semilocal warm-up, 3 runs (144 atoms): 334 to 952 s each on 16 vCPUs (AMD EPYC, Intel Xeon).", "HSE06 single point without a core hole, in VASP, from a semilocal warm-up, 2 runs (144 atoms): 814 to 1,291 s each on 16 vCPUs (AMD EPYC, Intel Xeon).", "HSE06 single point with a core hole, in VASP, from a semilocal warm-up, 4 runs (144 atoms): 765 to 1,237 s each on 16 vCPUs (AMD EPYC, Intel Xeon).", "PBEsol single points without a core hole and with each, in VASP, from a semilocal warm-up, 3 runs (144 atoms): 226 to 623 s each on 16 vCPUs (AMD EPYC).", "PBEsol single point without a core hole, in VASP, from a semilocal warm-up (144 atoms): 263 s on 16 vCPUs (AMD EPYC)."]}